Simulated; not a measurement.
{"formula": "SrNH", "space_group": "Pnma", "property": "relaxed structure and formation energy", "method": {"name": "r²SCAN", "program": "dft", "known_error": "On compounds other than oxides and halides in our tests, it missed measured formation enthalpies by 0.06 eV per atom and volumes by 1.6% on average. Its competing phases and elements may have used any of our builds. Put on one zero, their energies agreed within 0.13 meV per atom in nine of ten, but about one magnetic run in fifty ended in another state."}, "notes": ["A learned potential took the relaxation's first steps, and DFT finished it. No distortion of lower symmetry was looked for, except any that an order of spins or orbitals brings, so the crystal may be unstable against one.", "The hull is built from a list of measured and predicted phases of these elements, in the same method. Most of those were relaxed by a learned potential and then loosely by DFT, which in a few left the potential's cell as it was.", "The formation energy leaves out zero-point energy, which matters with so much hydrogen, and in our tests those of compounds rich in N–H bonds lay 0.06 to 0.19 eV per atom below their measured enthalpies.", "The formation energy is relative to fcc Sr (ferromagnetic in r²SCAN, unlike the real metal; the moments lower that metal by about 8 meV per Sr atom), N₂ molecules and H₂ molecules.", "The gap in r²SCAN is typically 20 to 30% too narrow, by our tests."], "caution": "Some of these results are doubtful; see the notes after them.", "values": {"formation_energy_eV_per_atom": -0.82, "energy_above_hull_meV_per_atom": 0, "cohesive_energy_eV_per_atom": 3.79, "band_gap_eV": 2.41, "gap_is_direct": false, "least_direct_gap_eV": 2.46, "density_g_per_cm3": 4.1, "volume_Å3_per_atom": 13.87, "magnetic_order": "none", "dimensions_of_bonding": 3, "is_polar": false, "nearest_neighbours_Å": {"N–H": 1.03, "Sr–N": 2.56}, "neighbours": {"Sr": "6 N at 2.56 to 3.06 Å [SrN₆ octahedron, uneven bonds, angles 79 to 99°]", "N": "1 H at 1.03 Å and 6 Sr at 2.56 to 3.06 Å", "H": "1 N at 1.03 Å, facing 2 N at 2.94 Å (N–H···N 135°, beyond van der Waals contact)"}, "shortest_distances_of_other_pairs_Å": {"Sr–Sr": 3.66}, "lowest_mixture_of_other_formulas": [{"formula": "Sr2NH", "space_group": "R-3m", "share_of_atoms": 0.444, "formation_energy_eV_per_atom": -0.766, "structure_is_from": "the Materials Project"}, {"formula": "Sr(NH2)2", "space_group": "P2_1/c", "share_of_atoms": 0.389, "formation_energy_eV_per_atom": -0.646, "structure_is_from": "the Materials Project"}, {"formula": "SrN2", "space_group": "I4/mmm", "share_of_atoms": 0.167, "formation_energy_eV_per_atom": -0.654, "structure_is_from": "the Materials Project"}], "energy_above_that_mixture_meV_per_atom": -120}, "structure": {"cell": {"a": 7.535, "b": 3.945, "c": 5.6}, "sites": [["Sr", "4c", 0.1472, 0.25, 0.1918], ["N", "4c", 0.1156, 0.25, 0.7371], ["H", "4c", 0.018, 0.25, 0.6084]], "relaxed_in": "r²SCAN", "before_relaxation": {"source": "a calculated one from the Materials Project", "space_group": "Pnma", "cell": {"a": 7.542, "b": 3.953, "c": 5.6}, "sites": [["Sr", "4c", 0.1472, 0.25, 0.1928], ["N", "4c", 0.1166, 0.25, 0.737], ["H", "4c", 0.018, 0.25, 0.6094]]}}, "notes_on_the_results": {"notes": ["Through its 6 N, Sr shares edges with 12 Sr, and corners with 6 Sr (Sr–N–Sr 170 to 176°).", "Learned potentials relaxed some other structures of this formula and put them higher, and DFT didn't calculate them, so one may still be lower. The nearest is in space group I4mm, and is estimated to lie about 30 meV per atom higher.", "The relaxed crystal is itself among the listed phases, one from the Materials Project, and the Materials Project or the COD lists a sample in its space group.", "No moments survive from a start with parallel spins.", "The band gap is indirect, from Γ to a point near k = (0, 0.46, 0). The least direct gap lies at Γ. Here k is in the reciprocal axes of the conventional cell."]}, "run_times": {"relaxation_and_ground_state": ["r²SCAN single point, 2 runs (12 atoms): 9 s (48 k-points, spin-polarised) and 11 s (240 k-points) on 4 vCPUs (AMD EPYC).", "r²SCAN relaxation (12 atoms, 48 k-points, 6 steps): 14 s on 4 vCPUs (AMD EPYC).", "r²SCAN single point with band energies, 3 runs (12 atoms, 48 k-points): from 7 s (bands at 7 k-points) to 14 s (bands at 87 k-points) on 4 vCPUs (AMD EPYC), summing to 29 s.", "Together these used 4.2 vCPU-minutes."]}}